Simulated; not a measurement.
{"formula": "Cs3Tb2DyS6", "space_group": "C2/m", "property": "point defect", "of": {"defect": "Zr on Dy's site"}, "method": {"name": "DD-RSH-CAM supercell at one k-point, with the atoms held where r²SCAN+rVV10 left them after a search in PBEsol, and corrected for its size", "program": "VASP 6.6.1, with our DFT code for the band gap and the permittivities, and pydefect 0.10.1 for the correction", "known_error": "Seventeen donors' levels were 0.19 eV from measured ones on average, but the six deeper than 0.1 eV were 0.4 off and the worst 1.7."}, "notes": ["Charges from +1 to −3 were calculated, in a supercell of 48 atoms whose images lie 11.7 Å apart. There, at one mean-value k-point, away from Γ, VASP relaxed 18 defect structures with PBEsol, and then, with r²SCAN+rVV10, the best at each charge that the defect held. A relaxation stops, often at its first step in the second functional, once it is predicted to gain under 4 meV more in the first or 8 meV in the second, and that gain is counted. One that runs out of steps may have up to 50 meV left. The size correction (after Kumagai and Oba) uses a static permittivity of 8.8 to 13.4 by axis.", "Where Zr has a partly filled d or f shell, its levels are less sure, since its structures and spins come from semilocal functionals, and a hybrid too can misplace such a shell.", "Only the nearest neighbours are listed, so longer bonds may be left out.", "The remaining notes are on the crystal's structure and ground state.", "Tb and Dy are calculated as trivalent, with their 4f electrons held in the core, so those moments and levels are left out. Their PAW files are pslibrary's, regenerated with an added f projector that was set by agreement with VASP.", "The gap in r²SCAN+rVV10 is usually too narrow, but the 4f levels that are left out, above all Pr's and Tb's, can really lie inside a wide gap, and make the real one narrower still."], "values": {"host_band_gap_eV": 3.68, "stable_charges": [1, 0], "further_charges_may_be_stable": true, "transition_levels": [{"charges": "+1/0", "above_valence_band_eV": 3.12, "below_conduction_band_eV": 0.56}]}, "structure": {"cell": {"a": 7.043, "b": 12.2, "c": 8.36, "beta": 106.31}, "sites": [["Cs", "2a", 0, 0, 0], ["Cs", "4g", 0, 0.3331, 0], ["Tb", "4h", 0, 0.1666, 0.5], ["Dy", "2d", 0, 0.5, 0.5], ["S", "4i", 0.2291, 0, 0.6835], ["S", "8j", 0.2271, 0.334, 0.6833]], "relaxed_in": "r²SCAN+rVV10", "starting_structure": "a calculated one from the Alexandria database"}, "ground_state": {"method": "r²SCAN+rVV10", "program": "our DFT code", "energy_above_hull_meV_per_atom": 3, "magnetic_order_without_4f_moments": "none"}, "notes_on_the_results": {"notes": ["VASP then ran DD-RSH-CAM on five of the defect's structures and on the perfect cell, with the atoms held. Those are the states that were stable in r²SCAN or might become so, with any other spin that lay lowest in PBEsol but that neither of the two could hold, and the hybrid hasn't tested any other charge. The valence-band top is the perfect cell's highest level, moved by r²SCAN's step from its k-point to the true top, and the gap of 3.7 eV is DD-RSH-CAM's by our DFT code. The 4f electrons of Tb and Dy are held in the core, so any band edge, level or trapping that they would bring is left out. DD-RSH-CAM's share of exact exchange falls from 100% at short range to 21% at long range, which is the inverse of the crystal's electronic permittivity, and is half way between at 0.4 Å.", "As the Fermi level rises through the gap, the defect's charge goes from +1 to 0. (+1/0) lies 3.12 eV above the valence-band top and 0.56 eV below the conduction-band bottom. No negative state was found to be stable in the gap (but no starting structure put a second electron into the first one's distortion).", "Counting from the valence-band top, the study from r²SCAN+rVV10's energies, in HSE06's gap of 3.0 eV, has (+1/0) at 2.50 eV. That puts (+1/0) 0.49 eV below HSE06's conduction-band bottom. That study's energy at a charge of 0 isn't plain r²SCAN's, whose self-interaction tends to spread a carrier. The trapped electron's energy is taken from its orbital, as calculated in the same structure without that carrier.", "At a charge of +1, it has 6 S at 2.62 Å, where Dy had 6 S at 2.76 Å. At a charge of 0, with one unpaired electron and 81% of the atoms' spin on one Zr, it has 6 S at 2.66 to 2.69 Å, where Dy had 6 S at 2.76 Å.", "With self-interaction taken out, the study in r²SCAN traps an electron 0.49 eV from the conduction-band bottom, at a charge of 0. Methods can differ by half an eV or more on such a carrier, even on one structure."]}, "run_times": {"this_property": ["Our DFT code, r²SCAN DFPT permittivity and Born charges with their ground state (12 atoms, 48 k-points, 4×4×4 k-mesh for the field's response in a reduced basis, 288-point k-mesh for the sum of the electric susceptibility): 69 s on 16 vCPUs (AMD EPYC).", "Our DFT code, RPA@r²SCAN dielectric matrix at one q-point with its ground state (12 atoms, 3 k-points, 1,438 empty bands, 150 eV screening cutoff): 53 s on 16 vCPUs (Intel Xeon).", "Our DFT code, DD-RSH-CAM single point (12 atoms, 30 k-points): 76 s on 16 vCPUs (Intel Xeon).", "Our DFT code, DD-RSH-CAM's screened stand-in single point with band energies (12 atoms, 30 k-points, bands at 3 k-points): 4.0 min on 16 vCPUs (Intel Xeon).", "Our DFT code, r²SCAN single point, 2 runs (12 atoms): 14 s (30 k-points) and 31 s (108 k-points) on 4 vCPUs (Intel Xeon).", "Our DFT code, r²SCAN single point with band energies, 2 runs (12 atoms, 30 k-points): 10 s (bands at 51 k-points) and 17 s (bands at 77 k-points) on 16 vCPUs (Intel Xeon).", "Our DFT code, r²SCAN single point with band energies, 2 runs (12 atoms): 23 s (4×4×4 k-mesh, bands at 4 k-points) and 28 s (30 k-points, bands at 36 k-points) on 4 vCPUs (Intel Xeon).", "Our DFT code, HSE06 single point with band energies (12 atoms, 30 k-points, bands at 3 k-points): 3.1 min on 16 vCPUs (Intel Xeon).", "Our DFT code, r²SCAN DFPT Γ-point phonons, permittivity and Born charges with their ground state (12 atoms, 48 k-points, 4×4×4 k-mesh for the field's response in a reduced basis, 288-point k-mesh for the sum of the electric susceptibility): 9.8 min on 16 vCPUs (Intel Xeon).", "pydefect, finite-size charge corrections, 29 runs: 1 to 2 s each on 4 vCPUs (AMD EPYC), summing to 35 s.", "Its runs, timed or not, include those on the perfect crystal, and the semilocal search for the defect's structures."]}}